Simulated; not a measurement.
{"formula": "NaTl3Np3S8", "space_group": "R-3m", "property": "orbital make-up of the electronic states", "method": {"name": "r²SCAN+rVV10, with Löwdin's projections of the states", "program": "our DFT code", "known_error": "In our tests on 61 crystals, our DFT code and VASP agreed within 0.05 eV on a centre and 1 point on a share nine times in ten, but another choice of orbitals often changes a share by 10 to 60% of itself, and typically moves a centre by 0.1 eV, or by 0.3 for an early metal's d and 0.7 for a metal's p."}, "notes": ["Our DFT code projects the states on free atoms' orbitals, made orthogonal by Löwdin's method, and our own script averages over energy, so counts and shares are approximate.", "A shell's centre is the mean energy of the middle 80% of its filled states, over all its element's atoms, and its marks are the means around their 10% and 90% points. Its count includes its share of the bonds, so a formally empty shell has one too.", "Energies are from the valence-band top, and states are counted down to −12 eV, or −17 for Tl 6s, Tl 6p, Np 6d and S 3p. A shell may have gaps between its marks, so its centre is a mean and needn't be a level. Weight in a distant band can pull a mark far out, and the centre too.", "In reality the 5f states of Np are much changed by spin–orbit coupling and by correlation, which are left out, so their figures are only a rough guide.", "The shares of the highest filled and the lowest empty state are means over any states that are degenerate with them. Those within 0.3 eV can differ, since a flatter band nearby can outweigh that state.", "The rest of the states lies in shells that aren't named, such as most elements' outer s, or in no orbital, as between the atoms. Most metals' empty p shells aren't projected on, so their neighbours' counts and shares take in part of that weight.", "The d shell of Np is wide enough to take in part of the neighbours' states, so its weight in the filled states can be too high.", "These states are calculated without spin–orbit coupling, which would split Tl 6p.", "The remaining notes are on the crystal's structure and ground state.", "A partly filled 5f shell has several states in r²SCAN, and a calculation can end in one that is up to 0.1 eV per atom above the lowest, with another gap and another ranking of the magnetic orders.", "The ground state's moments on neptunium are the spins alone, without the orbital moments that spin–orbit coupling brings. The real moments on neptunium, and their order, may be quite different, or they may vanish.", "r²SCAN puts the filled 5f levels of neptunium too high and the empty ones too low, so the real gap may be much wider than r²SCAN's.", "With spin–orbit coupling a gap in r²SCAN+rVV10 is usually too narrow, so it needn't be nearer the real one than the gap without.", "r²SCAN+rVV10 can choose the wrong magnetic order, or give one to a crystal that really has none."], "values": {"filled_shells": {"Tl 6s": {"electrons_per_atom": 1.9, "centre_eV": -4.2, "lower_mark_eV": -5.7, "upper_mark_eV": -1.0}, "Tl 6p": {"electrons_per_atom": 0.9, "centre_eV": null, "lower_mark_eV": null, "upper_mark_eV": -1.5}, "Np 6d": {"electrons_per_atom": 2.3, "centre_eV": null, "lower_mark_eV": null, "upper_mark_eV": -1.4}, "Np 5f": {"electrons_per_atom": 3.9, "centre_eV": -0.82, "lower_mark_eV": -2.0, "upper_mark_eV": -0.2}, "S 3p": {"electrons_per_atom": 4.5, "centre_eV": -2.07, "lower_mark_eV": -3.7, "upper_mark_eV": -0.7}}, "shares_within_0.3_eV_of_the_valence_band_top_percent": {"Np 5f": 61, "S 3p": 34, "Tl 6s": 2, "Np 6d": 1, "Tl 6p": 1, "the rest": 1}, "shares_within_0.3_eV_of_the_conduction_band_bottom_percent": {"Np 5f": 83, "S 3p": 7, "Np 6d": 5, "Tl 6p": 3, "the rest": 2}, "shares_of_the_highest_filled_state_percent": {"Np 5f": 52, "S 3p": 41, "Tl 6s": 6, "the rest": 2}, "shares_of_the_lowest_empty_state_percent": {"Np 5f": 87, "S 3p": 5, "Np 6d": 4, "Tl 6p": 2, "the rest": 2}, "other_spins_edge_below_the_valence_band_top_eV": 0.0, "other_spins_edge_above_the_conduction_band_bottom_eV": 0.11, "top_and_bottom_have_opposite_spins": false}, "structure": {"cell": {"a": 8.044, "c": 21.896}, "sites": [["Na", "3a", 0, 0, 0], ["Tl", "9d", 0.5, 0, 0.5], ["Np", "9e", 0.5, 0, 0], ["S", "6c", 0, 0, 0.2651], ["S", "18h", 0.1566, 0.8434, 0.6008]], "relaxed_in": "r²SCAN+rVV10", "starting_structure": "a calculated one from the Alexandria database"}, "ground_state": {"method": "r²SCAN+rVV10", "program": "our DFT code", "energy_above_hull_meV_per_atom": 72, "magnetic_order": "ferrimagnetic"}, "notes_on_the_results": {"notes": ["Part of Tl 6p lies far down, among the s bands, which pull its lower mark down to −11.8 eV, and can pull its centre too, which comes out at −4.15 eV, so neither is given as a value.", "Part of Np 6d lies far down, among the s bands, which pull its lower mark down to −12.0 eV, and can pull its centre too, which comes out at −4.13 eV, so neither is given as a value."]}, "run_times": {"this_property": ["Our DFT code, r²SCAN+rVV10 single point with density of states (15 atoms, 100 k-points, 648-point k-mesh for the density of states, spin-polarised): 7.5 min on 16 vCPUs (Intel Xeon)."]}}